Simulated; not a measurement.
{"formula": "Sc4Zr3O12", "space_group": "P1", "property": "piezoelectric response", "method": {"name": "r²SCAN, from the Berry phases and stresses of strained cells, the Born charges and the vibrations at Γ, at 0 K", "program": "dft", "known_error": "In our tests of r²SCAN on three crystals like wurtzite, d₃₃ was 2 to 20% from the measured one, and a soft crystal's coefficients, or those whose electrons' and atoms' parts largely cancel, can be much further off."}, "notes": ["The coefficients are the independent ones of one domain, in Voigt's notation, with x along a and y in the plane of a and b. e is for a held strain, and d for a free crystal. Both change sign in the inverted crystal.", "The remaining notes are on the crystal's structure and ground state.", "The gap in r²SCAN is typically 20 to 30% too narrow, by our tests."], "values": {"largest_longitudinal_e_C_per_m2": 0.11, "largest_longitudinal_d_pC_per_N": 0.5, "largest_shear_d_pC_per_N": 1.2, "size_of_hydrostatic_d_pC_per_N": 0.4, "largest_longitudinal_g_mV_m_per_N": 2.3, "largest_thickness_coupling_k2_percent": 0.0, "largest_shear_thickness_coupling_k2_percent": 0.0, "largest_clamped_film_e31f_C_per_m2": 0.16, "largest_harvesting_figure_GPa": 0.12, "e_C_per_m2": {"e11": 0.02, "e12": -0.03, "e13": 0.03, "e14": -0.01, "e15": -0.06, "e16": 0.0, "e21": 0.06, "e22": 0.05, "e23": -0.08, "e24": -0.03, "e25": 0.02, "e26": 0.03, "e31": 0.05, "e32": 0.08, "e33": 0.09, "e34": 0.0, "e35": -0.04, "e36": 0.01}, "d_pC_per_N": {"d11": 0.1, "d12": -0.4, "d13": 0.3, "d14": -0.3, "d15": -0.6, "d16": 0.2, "d21": 0.4, "d22": 0.2, "d23": -0.6, "d24": -0.1, "d25": 0.2, "d26": 0.2, "d31": -0.1, "d32": 0.1, "d33": 0.3, "d34": -0.1, "d35": -0.4, "d36": 0.1}}, "structure": {"cell": {"a": 6.148, "b": 6.172, "c": 12.327, "alpha": 99.58, "beta": 99.46, "gamma": 99.53}, "sites": [["Sc", "1a", 0, 0, 0], ["Sc", "1a", -0.0036, 1.0004, 0.4964], ["Sc", "1a", 0.2786, 0.214, 0.3143], ["Sc", "1a", 0.4565, 0.7519, 0.9606], ["Sc", "1a", 0.5304, 0.2878, 0.0876], ["Sc", "1a", 0.5275, 0.2788, 0.5841], ["Sc", "1a", 0.7449, 0.9214, 0.7268], ["Sc", "1a", 0.816, 0.4629, 0.3524], ["Zr", "1a", 0.1322, 0.5998, 0.6533], ["Zr", "1a", 0.1349, 0.6007, 0.1558], ["Zr", "1a", 0.2754, 0.2128, 0.8136], ["Zr", "1a", 0.4465, 0.7428, 0.4632], ["Zr", "1a", 0.7478, 0.9195, 0.2256], ["Zr", "1a", 0.8236, 0.4719, 0.8517], ["O", "1a", 0.0364, 0.6647, 0.9961], ["O", "1a", 0.0547, 0.667, 0.4943], ["O", "1a", 0.0765, 0.9292, 0.2027], ["O", "1a", 0.08, 0.9204, 0.7092], ["O", "1a", 0.1988, 0.286, 0.1084], ["O", "1a", 0.1977, 0.2773, 0.617], ["O", "1a", 0.2158, 0.5406, 0.8192], ["O", "1a", 0.2352, 0.5471, 0.3163], ["O", "1a", 0.3167, 0.0249, 0.4445], ["O", "1a", 0.3166, 0.0271, 0.9418], ["O", "1a", 0.4545, 0.7101, 0.1262], ["O", "1a", 0.4558, 0.7009, 0.6283], ["O", "1a", 0.5606, 0.1808, 0.2462], ["O", "1a", 0.5592, 0.1841, 0.7476], ["O", "1a", 0.559, 0.4283, 0.4488], ["O", "1a", 0.5593, 0.4272, 0.9443], ["O", "1a", 0.707, 0.7851, 0.3674], ["O", "1a", 0.7129, 0.7837, 0.8648], ["O", "1a", 0.7196, 0.0301, 0.0673], ["O", "1a", 0.7156, 0.0203, 0.5669], ["O", "1a", 0.811, 0.5082, 0.6855], ["O", "1a", 0.81, 0.5276, 0.1884], ["O", "1a", 0.9563, 0.1883, 0.8686], ["O", "1a", 0.957, 0.1844, 0.3671]], "relaxed_in": "r²SCAN", "starting_structure": "a calculated one from the Materials Project"}, "ground_state": {"method": "r²SCAN", "program": "dft", "energy_above_hull_meV_per_atom": 20, "magnetic_order": "none"}, "notes_on_the_results": {"notes": ["Elastic constants, with the atoms free and no field: C₁₁ = 273, C₁₂ = 153, C₁₃ = 156, C₂₂ = 285, C₂₃ = 142, C₃₃ = 284, C₄₄ = 93.4, C₅₅ = 105 and C₆₆ = 97.5 GPa, among others.", "The longitudinal e is largest in size along (x, y, z) = (−0.10, −0.25, 0.96), at +0.11 C/m². Of that, +0.01 comes from the electrons with the atoms held, and +0.10 from the atoms' shifts, to which the vibration at 135 cm⁻¹ (42% O, 30% Zr and 28% Sc, by kinetic energy) gives +0.16.", "A plate's most nearly longitudinal thickness vibration has a coupling k² of under 0.1%, however the plate is cut. A shear thickness vibration's k² is under 0.1% in any cut.", "In a film that its substrate holds in the plane, the transverse coefficient e₃₁,f, which is the charge on its faces for a stretch in the plane, is up to 0.16 C/m² in size, with the film's normal along (x, y, z) = (0.52, −0.72, 0.46). With that normal, e₃₁,f is +0.16 C/m² for a stretch along (x, y, z) = (−0.45, 0.23, 0.86), against −0.04 for one across that. Of the +0.16, 0.00 comes from the electrons with the atoms held, and +0.16 from the atoms' shifts, to which the vibration at 133 cm⁻¹ (44% Zr, 39% O and 17% Sc, by kinetic energy) gives +0.22. The harvesting figure e₃₁,f²/ε is up to 0.12 GPa, with the normal along (x, y, z) = (0.53, −0.71, 0.47), where the film's relative permittivity is 25.3.", "In size, the largest longitudinal d is 0.5 pC/N, along (x, y, z) = (−0.05, −0.38, 0.92). The largest voltage coefficient g of a plate with electrodes on its faces, which is d over the free crystal's permittivity, both along its normal, is 2.3 mV m/N, along (x, y, z) = (−0.04, −0.37, 0.93). The largest shear coefficient of any cut is 1.2 pC/N in size, with the field along (x, y, z) = (−0.43, 0.88, −0.19), and the shear in the plane normal to the field. The hydrostatic coefficient, which is the polarisation that an equal pressure on all sides gives, is 0.4 pC/N in size."]}, "run_times": {"this_property": ["r²SCAN DFPT Γ-point phonons, permittivity and Born charges with their ground state (38 atoms, 24 k-points, further k-points of its own for the field's response): 4.7 min on 16 vCPUs (Intel Xeon).", "r²SCAN single point with Berry-phase polarisation, 13 runs (38 atoms, 32 k-points): 26 to 42 s each on 16 vCPUs (Intel Xeon), summing to 7.4 min.", "Together these used 3.2 vCPU-hours."]}}